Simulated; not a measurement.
{"film": "amorphous In–Zn oxide (In:Zn = 1:3)", "defect": "one added H", "series": "Added H atoms in amorphous In–Zn oxide (In:Zn = 1:3), from site to site", "method": "Plane-wave PAW DFT in our DFT code, at the one k-point (¼, ¼, ¼) and at the film's own fixed lattice. r²SCAN found the structures, with the middle of a smooth cutoff at 330 eV in the searches and then at 540 eV. HSE06, DD-PBE0 and HISS are single points at those structures, at 510 eV. DD-PBE0 has 1/ε∞ = 0.252 of exact exchange, by the film's calculated ε∞, and HISS is a double range-separated hybrid. An even number of electrons was relaxed without spin, and then tested for a lower magnetic state in r²SCAN, but in the hybrids only at saddles with a narrow gap. \"HSE06, relaxed\" is no single point, but has each structure converged again in HSE06. At each charge DFT relaxed starting structures about the site, and for a full shell that stayed there a learned potential proposed more. The lowest form at the site was taken, which needn't be the lowest in the cell. Where hops were searched, it then settled, step by step, into any lower minimum that it reaches with its electrons kept, either over less than 0.2 eV or, if that minimum is no hop away, by a way no higher than its lowest hop. Values are for the settled form unless they say otherwise. H was searched throughout one sphere, of radius 3.5 Å about an O, so its forms lie at different places. At +1 it's a hydroxyl. At −1 it was searched as H⁻ on metal, and separately as a hydroxyl beside two electrons that metals trap within 4.2 Å of the H, and a level takes the lower of those in each method unless it says otherwise. That second search mostly began by drawing two metals together as the O between them made way. It had no learned potential, hops or settling, so how fast its form arises is unknown, and charge 0 wasn't started from it. A formation energy has the Fermi level at the conduction edge, counts O from ½O₂ and H from ½H₂ at rest, and has Kumagai and Oba's correction for a charge's images. A level (q/q′) is the Fermi level at which those charges tie. Levels are counted from the same method's conduction edge in the perfect cell, with its atoms at rest, so a negative one is in the gap and a positive one in the band. That edge is at Γ, from a 2×2×2 mesh. Electrons that spread over more than a quarter of the atoms are the band's, and give no value. Atoms' shares and charges, lengths and harmonic wavenumbers are r²SCAN's. A free energy adds the ideal gas and three modes for each atom that comes or goes, and no other change in the film's vibrations or edges. To see whether the glass itself had relaxed, each full shell's form was undone, with any missing O put back in the best of up to 25 holes. A form one hop away wasn't, and may include such a gain. It's the end of one of the lowest few hops, and others may end lower. In, Ga and Zn count as bonded to O within 2.65, 2.35 and 2.5 Å, and to H within 2.45, 2.2 and 2.25. A bond to O is broken or made if it passes that by 0.15 Å on both sides. Coordinates are in Å from the O, the vacant site, the H or the middle of two H.", "film's_making": "The film is modelled by 7 cubic, periodic and stoichiometric cells of 153 atoms, with no surface and no hydrogen of their own. A learned potential cooled each from a melt, at 30 K/ps from 1,900 to 700 K, at no pressure. Most compositions were cooled more slowly, but those like this one then tend to crystallise. 3 more of this film's cells were dropped for beginning to crystallise. r²SCAN relaxed the cells to zero pressure, though a cube keeps a shear stress of about 1 GPa, and aged them: it put a vacancy (neutral, and +2) or a proton at each O, or a hydride beside each metal atom, relaxed, undid that and relaxed again, and kept any form that was over 0.04 eV lower with no O–O or metal–metal bond. A wider search can still find lower ones. A sputtered or ALD film isn't made so, and its structure may differ.", "known_errors": "At 34 sites r²SCAN's search was repeated with twice the effort and another seed. Of their 60 forms, 49 kept their energy within 0.05 eV. Seven came out lower, by up to 0.4 eV (about 30% of r²SCAN's gap), and four higher, by up to 0.75. Forms in five compositions were relaxed again in cells eight times as large, in r²SCAN at the lower cutoff and with no new search. Some bare vacancies then gave their electrons to the band, and fell by 0.4 to 1.5 eV (30% of r²SCAN's gap or more), so the small cell can hold forms that a film wouldn't. They were all three neutral ones whose filled level lay within 0.3 eV of the conduction edge, three of 13 from there to 0.7, and seven of nine at +1 within 0.6, but none of 13 deeper forms. With electrons kept at the defect, 39 levels moved by 0.05 eV (root mean square; 4% of that gap), and 81 formation energies by 0.06, but 20 others, in which more than five atoms move over 0.5 Å, by 0.18 (15%). At the same structures, 16 r²SCAN levels differed in VASP by 0.04 eV, and 40 formation energies by 0.07 (root mean squares; 3 and 5% of the gap). From each method's conduction edge, 29 levels lay on average 0.57 eV higher in r²SCAN than in the RPA with G₀W₀'s edge, and 0.40 higher in HSE06 (19 and 14% of G₀W₀'s gap). DD-PBE0's and HISS's differed from the RPA's by 2 and 5% of it (root mean squares), though their gaps are 17% wider. Those tests were made before the hydroxyl was searched at −1. With about twice the starts its energy stayed within 0.05 eV at 17 of 24 sites, fell at six, by up to 0.3 eV (about 25% of r²SCAN's gap), and rose at one, by 0.4. A site then also starts from the whole cell's other minima, which lowered about one in eight, by a median of 0.3 eV and up to 1.2. Others may be missed by as much. In cells eight times as large, 20 forms with two electrons trapped beside one H were relaxed again too. Five of the nine whose filled level lay over r²SCAN's conduction edge or within 0.3 eV of it gave them to the band, but none of 11 deeper ones. With their electrons kept, their levels moved by 0.05 eV (root mean square; 3% of r²SCAN's gap). With the hydroxyl, 13 r²SCAN levels differed in VASP by 0.02 eV (2% of the gap), and 11 lay on average 0.57 eV over the RPA's, HSE06's 0.36 over, DD-PBE0's 0.04 under and HISS's 0.06 over (19, 12, 1 and 2% of G₀W₀'s gap). The correction for images puts its whole charge at the H, which by a model of two point charges lowers its level by about 0.02 eV.", "lab_check": "We found no measured thermodynamic level or formation energy of this defect in an amorphous film, so those and their trends with composition are unchecked. r²SCAN and HSE06 make H a shallow donor in crystalline ZnO, In₂O₃ and β-Ga₂O₃, as H or muonium is observed to be, while DD-PBE0 and HISS put its (+1/−1) level 0.3 eV under β-Ga₂O₃'s conduction edge. In dense amorphous InGaZnO₄ each method makes the lowest H⁺ stabler than the lowest H⁻ up to the conduction edge, in all eight cells, and in HSE06 no neutral atom was stable at any of 58 sites, as measured carriers and muons imply. A hydroxyl beside two trapped electrons, which was searched after that check, is stabler than the cell's lowest H⁺ at the edge in one of them in DD-PBE0 and HISS, and in none in r²SCAN or HSE06. With no bar set, H⁻'s filled level there (at the 50 or so sites where it stood out from the valence band) was on average 27% shallower in HSE06 than a measured state that grows with H but may be OH's, and 3 to 6% deeper in HISS and DD-PBE0. Five of hydrogen's harmonic wavenumbers in crystalline ZnO and In₂O₃ were 5.3% from measured ones in r²SCAN (root mean square, with the stretches' anharmonicity taken out), which just misses our bar of 5%. HSE06's gap of amorphous InGaZnO₄ is 21% under measured ones, and DD-PBE0's and HISS's are 8 to 9% over.", "cell": {"atoms": "In18 Zn54 O81", "side_Å": 12.35, "film's_density_g/cm³": 6.03}, "site": "cell 1, site 91, an O that was chosen at random, apart from its cell's others", "cell's_gap_eV": {"r²SCAN": 0.95, "HSE06": 2.07, "DD-PBE0": 2.78, "HISS": 2.97, "HSE06, relaxed": 2.12}, "calculated_static_permittivity_in_the_correction": 13.3, "charges": [{"charge": "+1", "starting_structures": "54, of which 7 went to another place or bonding", "hydrogen_is": "a hydroxyl", "hydrogen": [{"nearest_O_Å": 0.987, "next_O_Å": 1.82, "between_those_O_Å": 2.78, "nearest_O's_metals": "Zn at 1.98 Å (4 O), In at 2.28 Å (5 O)", "Bader_charge_e": 0.6}], "from_the_chosen_site_Å": 2.81, "film's_change": {"furthest_move": "Zn by 1.00 Å", "move_over_0.5_Å": "1 Zn", "bonds_broken": "1 Zn–O", "bonds_made": "1 Zn–O"}, "atoms_within_3.5_Å_xyz": "H 0.00 0.00 0.00; O 0.55 -0.29 0.77; O -0.96 0.00 -1.55; Zn 1.42 -1.84 -0.11; In -0.84 -1.56 2.05; O -0.70 2.40 1.09; Zn -2.65 -0.19 -0.70; Zn 1.09 2.11 1.51; In -0.17 1.75 -2.24; O -2.51 -0.56 1.23; Zn -2.27 1.42 1.55; O 0.05 -3.06 0.76; Zn -0.59 -1.56 -2.71; O 0.87 -2.47 -1.85; O 1.92 1.02 -2.64; Zn 2.34 -0.29 2.56", "H's_wavenumbers_cm⁻¹": [3315, 968, 901], "formation_energy_eV": {"r²SCAN": -1.29, "HSE06": -1.12, "DD-PBE0": -0.81, "HISS": -0.8, "HSE06, relaxed": -1.08}, "of_which_the_images'_correction_in_r²SCAN_eV": 0.11}, {"charge": "0", "searched_without": "any start from the hydroxyl beside trapped electrons, which with one electron may be a form too, and the lowest", "starting_structures": "2, of which 1 gave electrons to the conduction band", "hydrogen_is": "H on metal", "hydrogen": [{"nearest_O_Å": 2.127, "its_metals": "Zn at 1.72 Å (4 O), Zn at 2.02 Å (4 O), Zn at 2.02 Å (4 O)", "Bader_charge_e": -0.19}], "from_the_chosen_site_Å": 2.47, "film's_change": {"furthest_move": "O by 0.24 Å"}, "formation_energy_eV": {"r²SCAN": 1.97, "HSE06": 2.31, "DD-PBE0": 2.32, "HISS": 2.48}}, {"charge": "−1", "searched_as": "H⁻ on metal", "starting_structures": "45, of which 11 went to another place or bonding and 8 gave electrons to the conduction band", "hydrogen_is": "H on metal", "hydrogen": [{"nearest_O_Å": 2.444, "its_metals": "Zn at 1.67 Å (3 O), Zn at 1.71 Å (4 O)", "Bader_charge_e": -0.41}], "from_the_chosen_site_Å": 2.86, "film's_change": {"furthest_move": "O by 1.09 Å", "move_over_0.5_Å": "2 O and 1 Zn", "bonds_broken": "1 Zn–O", "bonds_made": "1 In–O and 1 Zn–O"}, "atoms_within_3.5_Å_xyz": "H 0.00 0.00 0.00; Zn 0.29 0.18 1.63; Zn 0.06 -1.60 -0.59; O -1.87 -1.55 0.30; O 2.23 0.43 1.17; Zn -0.71 0.40 -2.48; Zn 2.50 0.44 -0.76; Zn -2.65 0.23 0.15; O -1.94 1.36 -1.34; O 1.28 0.67 -2.44; O 2.24 -1.52 -1.05; O -1.14 -1.57 -2.27; O -0.13 1.96 2.38; O 0.53 -1.38 2.82; O 0.57 3.21 -0.64; Zn 1.02 3.10 1.21", "H's_wavenumbers_cm⁻¹": [1434, 1050, 737], "highest_filled_Kohn–Sham_level_with_over_8%_on_H,_where_near_or_over_the_valence_edge_eV": {"r²SCAN": -0.6, "HSE06": -1.62, "DD-PBE0": -2.32, "HISS": -2.44, "HSE06, relaxed": -1.66}, "formation_energy_eV": {"r²SCAN": 1.67, "HSE06": 1.6, "DD-PBE0": 1.29, "HISS": 1.33, "HSE06, relaxed": 1.57}, "of_which_the_images'_correction_in_r²SCAN_eV": 0.11, "to_add_for_a_free_energy_eV": {"for its H, against 0.05 bar of H₂": {"100 °C": 0.32}}}, {"charge": "−1", "searched_as": "a hydroxyl beside two trapped electrons", "starting_structures": "97, of which 70 gave electrons to the conduction band and 1 went to another place or bonding, but the structure given came from a search of the whole cell, whose runs are in that one's record", "hydrogen_is": "a hydroxyl", "hydrogen": [{"nearest_O_Å": 0.977, "next_O_Å": 1.99, "between_those_O_Å": 2.87, "nearest_O's_metals": "Zn at 1.94 Å (4 O), Zn at 2.14 Å (5 O), In at 2.45 Å (4 O)", "Bader_charge_e": 0.59}], "trapped_electrons": {"of_the_highest_filled_level": "In with 4 O has 21% (and gains 0.64 e), In with 5 O has 8% (and gains 0.24 e)", "closest_of_those_metals": "In–In at 2.89 Å, against 3.41 in the perfect film"}, "from_the_chosen_site_Å": 2.92, "film's_change": {"furthest_move": "O by 1.57 Å", "move_over_0.5_Å": "4 O and 5 Zn", "bonds_broken": "2 In–O and 6 Zn–O", "bonds_made": "2 In–O and 4 Zn–O"}, "atoms_within_3.5_Å_xyz": "H 0.00 0.00 0.00; O 0.45 -0.53 0.69; O -1.10 0.06 -1.65; Zn 1.35 -1.90 -0.36; O -0.89 2.56 0.97; Zn -2.79 -0.04 -0.78; Zn 1.90 -0.15 2.22; In -1.20 -1.68 2.07; In -0.36 1.81 -2.35; O -2.73 -0.44 1.18; Zn 0.91 2.51 1.45; Zn -2.43 1.54 1.46; O 0.69 -2.41 -2.09; Zn -0.80 -1.51 -2.82; O 1.72 1.11 -2.78", "H's_wavenumbers_cm⁻¹": [3508, 864, 714], "trapped_electrons'_Kohn–Sham_level_eV": {"r²SCAN": 0.34, "HSE06": -0.07, "DD-PBE0": -0.7, "HISS": -0.41, "HSE06, relaxed": -0.27}, "formation_energy_eV": {"r²SCAN": 0.13, "HSE06": -0.08, "DD-PBE0": -0.37, "HISS": -0.32, "HSE06, relaxed": -0.11}, "of_which_the_images'_correction_in_r²SCAN_eV": 0.07}], "level_(+1/−1)_from_the_conduction_edge_eV": {"r²SCAN": 0.71, "HSE06": 0.52, "DD-PBE0": 0.22, "HISS": 0.24, "HSE06, relaxed": 0.49}, "that_level_with_each_form_at_−1_eV": {"searched as H⁻ on metal": {"r²SCAN": 1.48, "HSE06": 1.36, "DD-PBE0": 1.05, "HISS": 1.07, "HSE06, relaxed": 1.33}, "searched as a hydroxyl beside two trapped electrons": {"r²SCAN": 0.71, "HSE06": 0.52, "DD-PBE0": 0.22, "HISS": 0.24, "HSE06, relaxed": 0.49}}, "stable_charge_at_the_conduction_edge,_before_any_hop": {"r²SCAN": "+1", "HSE06": "+1", "DD-PBE0": "+1", "HISS": "+1", "HSE06, relaxed": "+1"}, "those_methods_agree_on_it": true, "notes": ["At charge 0, in relaxed HSE06, the electrons lie in the conduction band, so there is no value.", "At charge 0, the program warns of gap_may_close in relaxed HSE06.", "At charge 0, relaxing in HSE06 led to another structure, with a move of 1.3 Å, so that has no value.", "In the second form at −1, in r²SCAN, HSE06 and relaxed HSE06, the highest filled level lies over the conduction edge or within 0.3 eV of it, so in a larger cell the band may take its electrons.", "In the second form at −1, the film doesn't go back once the defect is undone, but in r²SCAN stays 0.52 eV over where it began."], "note_on_the_runs": "A run of rough relaxations has up to four, with the time of all and the steps of the longest.", "run_times": ["rough r²SCAN relaxations of a search, in our DFT code, 33 runs (153 to 154 atoms): 41 to 586 s each on 8 vCPUs (AMD EPYC, Intel Xeon).", "relaxations with a learned potential, and not DFT, 2 runs (154 atoms): 5 to 6 s each on one shared H100.", "r²SCAN relaxation and single point, in our DFT code, 6 runs (153 to 154 atoms): 191 to 440 s each on 8 vCPUs (AMD EPYC, Intel Xeon).", "single points in HSE06, DD-PBE0, HISS, with the search for lower states, in our DFT code, 4 runs (153 to 154 atoms): 34 to 79 s each on one H200.", "HSE06 relaxation and single point, in our DFT code, 4 runs (153 to 154 atoms): 18 to 49 s each on one H200.", "r²SCAN force constants by finite differences, in our DFT code, 3 runs (154 atoms): 170 to 502 s each on 8 vCPUs (AMD EPYC, Intel Xeon).", "the molecule H₂ in each method, in our DFT code (2 atoms): 55 s on one H200.", "rough r²SCAN relaxations of a search, in our DFT code, 27 runs (153 to 154 atoms): 130 to 1,795 s each on 4 vCPUs (AMD EPYC, Intel Xeon).", "single points in HSE06, DD-PBE0, HISS, with the search for lower states, in our DFT code (154 atoms): 38 s on one H100.", "HSE06 relaxation and single point, in our DFT code (154 atoms): 46 s on one H100.", "r²SCAN relaxation and single point, in our DFT code (153 atoms): 15 s on one H200.", "single points in r²SCAN, HSE06, DD-PBE0, HISS, with the search for lower states, in our DFT code (153 atoms): 107 s on one H200.", "single points in HSE06, with the search for lower states, in our DFT code (153 atoms): 33 s on one H200."]}